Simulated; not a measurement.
{"formula": "C3H6N8O3", "space_group": "P2_1/c", "property": "effective masses", "method": {"name": "r²SCAN+rVV10 without spin–orbit coupling or phonons, as the bare bands' conductivity masses, averaged over each edge's carriers at 300 K", "program": "The DFT code and BoltzTraP2 26.3.1"}, "notes": ["A carrier's mass is the harmonic mean over directions.", "The distance to the next band is the least at one k-point, among the states within 0.1 eV of the edge.", "A density-of-states mass gives the effective density of states at 300 K, and can lie under the conductivity mass where a band isn't parabolic.", "The remaining notes are on the crystal's structure and ground state.", "In a crystal of molecules, the gap in r²SCAN+rVV10 was typically 35 to 45% narrower than by G₀W₀ in our tests."], "values": {"electron_mass_mₑ": 3.5, "electron_masses_by_direction_mₑ": {"along b": 2.5, "at 4° from [101]": 3.6, "at 2° from [10−1]": 5.8}, "electron_density_of_states_mass_mₑ": 3.3, "effective_density_of_conduction_states_at_300_K_per_cm3": 1.5e+20, "conduction_bottom_at": "Γ", "distance_to_the_next_conduction_band_eV": 0.0, "hole_mass_mₑ": 7.3, "hole_masses_by_direction_mₑ": {"at 2° from the normal to the bc plane": 4.1, "at 2° from c": 8.8, "along b": 18}, "hole_density_of_states_mass_mₑ": 5.8, "effective_density_of_valence_states_at_300_K_per_cm3": 3.5e+20, "valence_top_at": "Γ", "distance_to_the_next_valence_band_eV": 0.0}, "structure": {"cell": {"a": 6.716, "b": 17.262, "c": 6.507, "beta": 110.39}, "sites": [["C", "4e", 0.0667, 0.1757, 0.3264], ["C", "4e", 0.0673, 0.0938, 0.294], ["C", "4e", 0.2438, 0.0486, 0.2834], ["H", "4e", 0.2988, 0.1239, 0.8324], ["H", "4e", 0.3199, 0.6117, 0.7296], ["H", "4e", 0.3823, 0.6711, 0.5504], ["H", "4e", 0.4676, 0.1301, 0.298], ["H", "4e", 0.4593, 0.5366, 0.229], ["H", "4e", 0.4937, 0.6864, 0.8272], ["O", "4e", 0.0304, 0.0239, 0.7634], ["O", "4e", 0.3055, 0.7032, 0.2869], ["O", "4e", 0.3986, 0.092, 0.785], ["N", "4e", 0.0408, 0.7046, 0.6836], ["N", "4e", 0.0963, 0.5483, 0.2359], ["N", "4e", 0.107, 0.7217, 0.2182], ["N", "4e", 0.1668, 0.2066, 0.8813], ["N", "4e", 0.1796, 0.5237, 0.748], ["N", "4e", 0.2386, 0.221, 0.3889], ["N", "4e", 0.4408, 0.0729, 0.3096], ["N", "4e", 0.4395, 0.6451, 0.706]], "relaxed_in": "r²SCAN+rVV10", "starting_structure": "a measured one from the Crystallography Open Database"}, "ground_state": {"method": "r²SCAN+rVV10", "program": "dft", "energy_above_hull_meV_per_atom": 489, "magnetic_order": "none"}, "notes_on_the_results": {"on_the_method": {"known_error": "We have no test on crystals of molecules or on bands as narrow as its electrons' and holes', whose masses depend strongly on the functional, and whose real carriers often hop as small polarons."}}, "run_times": {"this_property": ["r²SCAN+rVV10 single point with band energies, 6 runs (80 atoms, 16 k-points): from 37 s (bands at 33 k-points) to 3.0 min (bands at 320 k-points) on 16 vCPUs (Intel Xeon), summing to 9.8 min.", "BoltzTraP2, band interpolation and Boltzmann transport (80 atoms, 9 bands, 579 irreducible k-points): 14 s on 4 vCPUs (AMD EPYC).", "Together these used 2.6 vCPU-hours."]}}